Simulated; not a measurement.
{"formula": "MgTa2(P2O7)3", "space_group": "P2_1/c", "property": "band gap under pressure", "method": {"name": "r²SCAN, from cells of slightly less and more volume with the shape and atoms relaxed, at 0 K", "program": "dft", "known_error": "In our tests of r²SCAN on nine mostly stiff crystals without moments, the gap's dE/d ln V was on average 1.0 eV from the measured one and its dE/dP 7 meV per GPa, though a soft crystal's error per GPa can be many times that."}, "notes": ["The slopes leave out spin–orbit coupling, which can change them.", "The remaining notes are on the crystal's structure and ground state.", "In a wide-gap oxide of Ti, V, Nb, Ta, Mo or W, the gap in r²SCAN is typically 0 to 15% below the measured edge of absorption, by our tests.", "With spin–orbit coupling a gap in r²SCAN is usually too narrow, so it needn't be nearer the real one than the gap without."], "caution": "The crystal's structure or ground state is in some doubt; see the notes after the results.", "structure": {"cell": {"a": 6.541, "b": 7.945, "c": 16.662, "beta": 112.23}, "sites": [["Mg", "2a", 0, 0, 0], ["Ta", "4e", 0.2964, 0.0217, 0.3333], ["P", "4e", 0.1782, 0.6036, 0.3384], ["P", "4e", 0.2053, 0.1165, 0.5181], ["P", "4e", 0.4479, 0.6076, 0.6649], ["O", "2c", 0, 0, 0.5], ["O", "4e", -0.0048, 0.0756, 0.2544], ["O", "4e", 0.135, 0.5056, 0.405], ["O", "4e", 0.168, 0.2155, 0.0466], ["O", "4e", 0.2025, 0.7048, 0.8542], ["O", "4e", 0.2403, 0.1117, 0.4316], ["O", "4e", 0.2705, 0.6317, 0.5795], ["O", "4e", 0.3653, 0.5753, 0.7386], ["O", "4e", 0.3882, 0.2441, 0.3072], ["O", "4e", 0.4062, 0.5554, 0.3305], ["O", "4e", 0.3989, 0.0232, 0.5866]], "relaxed_in": "r²SCAN", "starting_structure": "a guess, made by putting other elements into another crystal's structure, and relaxing or resizing it with learned potentials"}, "values": {"gap_slope_with_pressure_meV_per_GPa": 77.4, "gap_slope_with_log_volume_eV": -2.64, "least_direct_gap_slope_with_log_volume_eV": -1.73, "hydrostatic_bulk_modulus_GPa": 34.0}, "ground_state": {"method": "r²SCAN", "program": "dft", "energy_above_hull_meV_per_atom": 0, "band_gap_eV": 4.16, "band_gap_with_spin_orbit_eV": 4.05, "magnetic_order": "none"}, "notes_on_the_results": {"notes": ["With 2% less and more volume (steps of 0.02 in ln V), and the shape and atoms relaxed, the pressure changes by +0.69 and −0.67 GPa, which is a bulk modulus of 34.0 GPa. Each 1% of volume changes a by 0.25%, b by 0.36% and c by 0.51%, and the angles too.", "The r²SCAN gap changes by +51 meV when squeezed and by −54 meV when stretched, so dE/d ln V is −2.64 eV and dE/dP is 77.4 meV per GPa.", "The least direct gap changes by +38 meV when squeezed and by −31 meV when stretched, so its dE/d ln V is −1.73 eV and its dE/dP is 50.9 meV per GPa.", "The remaining notes are on the crystal's structure and ground state.", "The ground state's band edges weren't searched for again with spin–orbit coupling, so its gap with that may be too wide."]}, "run_times": {"this_property": ["r²SCAN relaxation in a fixed cell, 7 runs (60 atoms, 48 k-points): from 55 s (2 steps) to 2.8 min (5 steps) on 16 vCPUs (Intel Xeon), summing to 13 min.", "r²SCAN single point with band energies, 3 runs (60 atoms, bands at 36 k-points): from 19 s (12 k-points) to 45 s (18 k-points) on 16 vCPUs (Intel Xeon), summing to 98 s.", "Together these used 3.9 vCPU-hours."]}}